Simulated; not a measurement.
{"formula": "CaMg3Au", "space_group": "P2_1/m", "property": "optical response and colour of a metal", "method": {"name": "r²SCAN", "program": "dft", "known_error": "In our tests on 21 metals, its reflectance near 633 nm missed the measured one by 4 percentage points in the median, but by 19 to 28 in copper, TiN and AuAl₂, and in an earlier test by 38 in VN."}, "notes": ["The spectrum is that of independent particles, without local fields or spin–orbit coupling. The free electrons' damping isn't calculated, but taken as 0.1 eV. The transitions between bands are smeared by 0.1 eV, and their lifetimes, which would smooth peaks and dips, are left out.", "A reflectance is a flat surface's at normal incidence, and the colour is that of its mirror reflection in daylight. They and ε are means over polarisations. The film is free-standing and has that mean ε, and the sunlight is AM1.5G. The sphere is far smaller than the wavelength, and a value for a range is a mean over photon energy.", "r²SCAN puts the filled d bands of Au too high, so any transitions from them begin too low, in a true metal by some tenths of an eV.", "The lowest plasmon is taken as the first energy at which ε₁ rises through zero with an ε₂ under 2, or under 5 if that zero is sharp. The strongest peak of energy loss can lie far higher. Over 8 eV ε₁ often grazes zero, so the plasmon can be many eV wide, and another zero could have counted. Its energy hasn't been tested against measurement."], "structure": {"cell": {"a": 5.714, "b": 5.963, "c": 7.478, "beta": 110.45}, "sites": [["Ca", "2e", 0.0932, 0.25, 0.3843], ["Mg", "2e", 0.0411, 0.25, 0.8919], ["Mg", "4f", 0.4919, 0.5016, 0.2033], ["Au", "2e", 0.6715, 0.25, 0.5396]], "relaxed_in": "r²SCAN", "starting_structure": "a calculated one from the Alexandria database"}, "values": {"unscreened_plasma_energy_of_free_electrons_eV": 4.82, "least_unscreened_plasma_energy_over_polarisations_eV": 4.13, "polarisation_of_plasmon_and_onset": "in the direction in which the crystal conducts best", "lowest_plasmon_eV": 9.59, "interband_onset_eV": null, "reflectance_percent": {"450 nm": 71, "550 nm": 73, "633 nm": 74, "650 nm": 74}, "permittivity_at_633_nm": {"ε1": -15, "ε2": 13}, "interband_ε2": {"0.5 eV": 103, "0.75 eV": 71, "1 eV": 40, "1.25 eV": 25, "1.5 eV": 18, "2 eV": 12, "3 eV": 5.4, "5 eV": 2.1}, "plasmonic_quality_−ε1/ε2_at_633_nm": 1.1, "colour_CIELAB": {"L*": 89, "a*": 0, "b*": 2, "C*": 2}, "sunlight_absorbed_by_an_opaque_piece_percent": 23, "daylight_through_a_10_nm_film_percent": 31, "width_of_hyperbolic_range_eV": 0.0, "absorption_of_a_small_sphere_in_water_um2_per_um3": {"400 to 700 nm": 20, "700 to 1350 nm": 3.3}, "mean_interband_ε2_from_800_to_2500_nm": 47}, "ground_state": {"method": "r²SCAN", "program": "dft", "energy_above_hull_meV_per_atom": 50, "magnetic_order": "none"}, "notes_on_the_results": {"notes": ["The free electrons' plasma energy is 4.82 eV (5.8 nearly perpendicular to the ab plane, 4.3 along b and 4.1 at 4° from a). The plasmon is given for light polarised in the direction in which the crystal conducts best. With the transitions between bands, the lowest plasmon lies at 9.59 eV, where that polarisation's ε₁ rises through zero and ε₂, with the free electrons' part, is 0.56.", "For light polarised in the direction in which the crystal conducts best, the ε₂ of the transitions between bands is already over 1 at 0.3 eV, the lowest energy that is looked at, so no onset is given. A clear window, in which it stays under 1 just above the plasmon, is looked for only where the plasmon lies under 5 eV.", "At 633 nm, depending on the polarisation, the reflectance runs from 71 to 77%, a contrast of 7 points by the unrounded values.", "Between 0.5 and 5 eV, a small sphere of it in water absorbs with its most prominent peak at 4.40 eV, where its cross-section for each volume is 205 μm² per μm³ and ε is −3.7 + 2.2i for the polarisation that absorbs most. The sphere's plasmon needs ε₁ near −3.5 and a small ε₂."]}, "run_times": {"this_property": ["r²SCAN single point with independent-particle optics (10 atoms, 252 k-points, 126-point k-mesh for the optics, 137 bands, k·p interpolation between the k-points): 49 s on 16 vCPUs (AMD EPYC)."]}}